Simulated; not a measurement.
{"formula": "Pu", "space_group": "P2_1/m", "property": "plasma frequency and Fermi velocity", "method": {"name": "r²SCAN", "program": "The DFT code and BoltzTraP2 26.3.1", "known_error": "In our tests on 28 metals, its plasma frequencies missed the measured ones by 13% in the median and were mostly too high, most of all in the magnets Fe and FeSn, at 1.7 and 2.6 times the measured."}, "notes": ["BoltzTraP2 interpolated the bands from 8850 irreducible k-points. The sums over the Fermi surface are at 300 K, without spin–orbit coupling. The plasma frequency is Drude's, unscreened. All electrons are taken to have one mean free path λ, which isn't calculated. Correlations that make electrons heavier are left out.", "In reality an actinide's 5f bands are much changed by spin–orbit coupling and by correlation, which are left out, so these figures are only a rough guide wherever those bands reach the Fermi level.", "These are the figures of the magnetic order that is given, and can change much with that order.", "The remaining notes are on the crystal's structure and ground state.", "A partly filled 5f shell has several states in r²SCAN, and a calculation can end in one that is up to 0.1 eV per atom above the lowest, with another gap and another ranking of the magnetic orders. In our tests, r²SCAN's volumes for metals with moments on plutonium ran from 6% too small to 10% too large.", "The ground state's moments on plutonium are the spins alone, without the orbital moments that spin–orbit coupling brings. The real moments on plutonium, and their order, may be quite different, and in many such metals they vanish.", "DFT can miss strong correlation in the 5f bands of plutonium, so the real states at the Fermi level may be quite different.", "r²SCAN can give a metal moments that are too large, or that the real one lacks, and can choose the wrong order."], "caution": "The crystal's structure or ground state is in some doubt; see the notes after the results.", "values": {"plasma_frequency_eV": 2.26, "rms_fermi_velocity_1e5_m_per_s": 1.59, "resistivity_times_mean_free_path_1e-16_ohm_m2": 17.8, "lowest_plasma_frequency_eV": 1.98, "highest_plasma_frequency_eV": 2.64, "resistivity_times_mean_free_path_along_best_axis_1e-16_ohm_m2": 12.4, "resistivity_times_mean_free_path_along_worst_axis_1e-16_ohm_m2": 23.3}, "structure": {"cell": {"a": 6.382, "b": 4.72, "c": 13.307, "beta": 103.68}, "sites": [["Pu", "2e", -0.2218, 0.25, 0.3119], ["Pu", "2e", 0.0333, 0.25, 0.8091], ["Pu", "2e", 0.1542, 0.25, 0.0636], ["Pu", "2e", 0.4084, 0.25, 0.5629], ["Pu", "2e", 0.2774, 0.25, 0.3127], ["Pu", "2e", 0.6514, 0.25, 0.064], ["Pu", "2e", 0.5363, 0.25, 0.8145], ["Pu", "2e", 0.9032, 0.25, 0.5597]], "relaxed_in": "r²SCAN", "starting_structure": "a measured one from the Crystallography Open Database"}, "ground_state": {"method": "r²SCAN", "program": "dft", "energy_above_hull_meV_per_atom": 0, "magnetic_order": "antiferromagnetic"}, "notes_on_the_results": {"notes": ["The plasma frequency is 2.64 eV along b, 2.09 at 3° from the normal to the ab plane and 1.98 at 3° from a, with a root mean square of 2.26. On their own k-mesh, these sums have 1.87 states per eV and atom at the Fermi level.", "The resistivity times λ is 12.4 × 10⁻¹⁶ Ω m² along b, 22.3 at 4° from a and 23.3 at 4° from the normal to the ab plane, with a harmonic mean of 17.8.", "The remaining notes are on the crystal's structure and ground state.", "The crystal's relaxation moved far from the starting structure.", "Its volume ends 21% larger and its cell's c ends 21% longer than in the measured structure from which it began, which is beyond the usual error.", "The crystal's structure is within 0.1 Å of space group I4/mmm."]}, "run_times": {"this_property": ["r²SCAN single point with band energies, 62 runs (16 atoms, 240 k-points, spin-polarised): from 9.7 min to 26 min (both of those: bands at 160 k-points) on 16 vCPUs, summing to 18 h.", "BoltzTraP2, band interpolation and Boltzmann transport, 4 runs (16 atoms, 48 bands): from 5 s (64 irreducible k-points) to 17 s (1,110 irreducible k-points) on 4 vCPUs, summing to 39 s.", "BoltzTraP2, band interpolation and Boltzmann transport, 2 runs (16 atoms, 48 bands): 50 s (3,172 irreducible k-points) and 4.2 min (8,850 irreducible k-points) on 32 vCPUs.", "Together these used 295 vCPU-hours."]}}